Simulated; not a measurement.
{"material": "amorphous Ti₈₈Pb₁₂ oxide", "nominal_atomic_percent": {"O": 65.28, "Pb": 4.17, "Ti": 30.56}, "how_its_cells_were_made": "The learned potential PET-MAD-S 1.6 cooled 6 melts of about 99 atoms (starting temperature 2900 to 3300 K) at 64 to 73 K/ps, with its pressure corrected to DFT's, to 45% of their starting temperature, and then to 300 K in a few ps. VASP, in r²SCAN+rVV10 without spin, then relaxed each glass's atoms and volume at 0 K. Springs kept the hot anions from pairing. So fast a quench leaves more disorder than a real glass has, and the composition may really crystallise or unmix.", "cell": "Number 5 of 5. One cell's values scatter about the glass's.", "atoms_in_the_cell": {"O": 65, "Pb": 5, "Ti": 30}, "structure": {"method": "A learned potential's quench, last relaxed in r²SCAN+rVV10 by our DFT code.", "cubic_cell_side_angstrom": 10.641, "positions_angstrom": {"O": [[5.1, 8.5, 5.39], [3.33, 3.19, 10.43], [1.45, 4.01, 4.13], [7.29, 4.96, 5.35], [10.26, 7.63, 6.76], [10.01, 7.19, 9.92], [3.52, 7.75, 7.45], [2.52, 5.72, 2.68], [5.54, 3.76, 4.08], [2.43, 1.55, 4.44], [8.36, 7.67, 2.55], [1.76, 0.53, 7.02], [8.23, 5.19, 8.26], [9.05, 5.06, 0.67], [2.55, 8.13, 4.34], [4.52, 5.63, 0.96], [0.46, 6.23, 4.3], [0.06, 6.72, 1.8], [9.33, 4.49, 3.36], [2.74, 10.39, 9.51], [10.57, 8.93, 4.29], [3.76, 2.22, 7.8], [7.65, 2.17, 3.06], [0.89, 1.47, 9.55], [8.52, 2.77, 5.25], [5.78, 6.01, 7.08], [3.59, 4.96, 8.45], [5.85, 8.24, 2.02], [5.38, 7.55, 9.32], [3.84, 8.39, 0.31], [5.82, 1.91, 9.12], [7.1, 6.45, 0.16], [9.39, 0.41, 5.69], [8.1, 7.72, 8.4], [8.93, 10.41, 2.87], [6.03, 4.64, 9.52], [4.86, 0.66, 5.74], [1.19, 3.24, 6.59], [6.54, 10.17, 3.74], [10.52, 1.88, 3.29], [4.46, 6.0, 4.68], [8.25, 0.2, 9.33], [9.98, 9.95, 7.77], [0.66, 5.56, 8.23], [6.27, 3.28, 6.98], [1.83, 1.09, 1.56], [8.29, 2.81, 10.59], [0.16, 9.52, 10.16], [4.29, 0.69, 0.73], [8.32, 8.82, 0.43], [1.03, 3.82, 1.53], [6.91, 0.21, 1.11], [4.91, 10.04, 8.22], [1.93, 5.96, 10.59], [9.71, 5.04, 6.36], [1.53, 8.64, 1.73], [7.03, 0.46, 6.9], [7.02, 4.92, 2.31], [9.01, 2.52, 7.84], [2.23, 6.04, 6.27], [3.38, 3.32, 2.51], [1.97, 7.95, 9.15], [3.65, 3.73, 5.65], [7.88, 8.8, 5.62], [6.03, 2.89, 0.9]], "Pb": [[10.15, 0.67, 0.97], [3.68, 9.55, 2.28], [6.8, 7.04, 4.18], [10.42, 3.75, 9.86], [5.3, 1.74, 2.87]], "Ti": [[2.86, 1.3, 0.01], [6.64, 6.3, 8.6], [6.19, 9.96, 5.46], [9.65, 6.42, 7.92], [7.2, 4.42, 0.56], [9.03, 9.05, 9.41], [2.49, 2.05, 6.28], [0.25, 5.04, 2.76], [1.08, 7.69, 0.17], [9.01, 1.27, 4.04], [5.25, 1.01, 7.52], [7.5, 9.45, 2.14], [5.44, 4.46, 5.92], [5.31, 7.21, 0.59], [4.56, 3.53, 9.09], [7.59, 3.9, 3.74], [3.87, 8.77, 9.05], [2.84, 4.83, 1.09], [6.93, 1.59, 10.57], [0.82, 4.9, 5.81], [3.48, 4.51, 3.93], [8.69, 0.79, 7.55], [8.22, 3.83, 6.7], [0.96, 7.79, 3.41], [2.37, 6.27, 8.19], [8.83, 6.9, 0.96], [9.62, 9.12, 5.84], [3.63, 7.41, 5.59], [1.66, 2.31, 3.03], [1.1, 10.61, 8.65]]}}, "density": {"method": "The volume that VASP's r²SCAN+rVV10 gave after the learned potential's quench.", "known_error": "It was 4% from the measured density (root mean square) in 45 oxide glasses and dense films.", "g_per_cm3": 4.84}, "thermal_conductivity": {"method": "Calculated by the harmonic theory of Allen and Feldman, in r²SCAN+rVV10 without spin, by our plane-wave PAW DFT code. That relaxed the cell's atoms again at its volume, to 0.003 eV/Å, and found its force constants by perturbation theory, at 500 eV and Γ. They were interpolated to 4×4×4 wavevectors, with the long-ranged forces of the Born charges. A mode's diffusivity sums its couplings to the others by the heat flux, and we gave that sum's delta function a Gaussian's standard deviation of 1.2 meV, which is four spacings of the lower half of the modes. The modes have Bose–Einstein statistics, and the structure is frozen at every temperature. Anharmonicity, the long free paths of sound waves, any electrons' heat and a film's interfaces are left out.", "known_error": "It usually reads low, and it failed its check on films. For about 55 bulk oxide glasses at room temperature, it gave a median 0.8 of the measured value, and 0.65 to 1.1 for eight in ten. About a quarter of those were measured as diffusivities, which we multiplied by our own heat capacities. For 19 oxide and nitride films the median was 0.8 too, but that range was 0.5 to 1.6, and it predicted the changes between one laboratory's films no better than assuming none. In–Zn and In–Ga–Zn oxides read 0.45 to 0.75, and no oxide of Hf or Zr could be checked. Other temperatures are nearly unchecked, and the cold values can be much lower still, as Si₃N₄'s was at 100 K.", "cautions": ["Some of these results are doubtful; see the notes after them."], "at_300_k_w_per_m_k": 1.04, "along_x_y_and_z_at_300_k_w_per_m_k": [1.03, 1.02, 1.06], "by_temperature_w_per_m_k": {"100 K": 0.458, "150 K": 0.68, "200 K": 0.841, "250 K": 0.956, "300 K": 1.04, "400 K": 1.14, "500 K": 1.2, "600 K": 1.24}, "notes_on_the_results": {"cautions": ["In this cell, some interpolated modes away from Γ are imaginary, and are left out."]}}, "dielectric_response": {"method": "Perturbation theory in r²SCAN+rVV10 by our DFT code, on a shifted 2×2×2 mesh, with the ions' part from the harmonic modes at Γ. One soft mode can dominate that part in a cell.", "known_error": "These weren't themselves checked against measurements. In 356 oxide cells both constants were a median 2% above those of a method in VASP, whose static constant erred by about 25% against measured oxides. That one was 1.6 to 1.8 times too high for five of nine films with much La or Zr, and only 0.4 to 0.6 of the four highest measured constants, those of Nb₂O₅, SrTa₂O₆, LaLuO₃ and a bismuth borate.", "electronic_dielectric_constant": 5.63, "static_dielectric_constant": 32.8, "mean_born_charges_e": {"O": -2.7, "Pb": 3.53, "Ti": 5.26}}, "notes_on_the_results": {"remarks": ["One melt gave no relaxation. The relaxation stalled."]}, "run_times": ["r²SCAN+rVV10 relaxation, perturbation theory with a field and Allen–Feldman sums in our DFT code (100 atoms): 591 s on 16 vCPUs (AMD EPYC)."]}